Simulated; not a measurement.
{"formula": "Sr3ZnPtO6", "space_group": "R-3c", "property": "thermal expansion", "method": {"name": "the quasi-harmonic approximation to first order (Grüneisen's relation), by finite displacements in r²SCAN", "program": "The DFT code for the forces and stresses, with our own scripts for the phonons and their sums", "known_error": "In our test of r²SCAN on 31 insulators without moments, mostly simple and all bonded in three dimensions, the mean coefficient near 300 K was typically 9% from the measured one, and nine in ten were within 20%, while the seven whose axes were compared, all uniaxial, were typically 1 × 10⁻⁶/K off along an axis and 4 at worst, which a crystal that expands more may exceed."}, "notes": ["The phonons are frozen waves at 2 special wavevectors, in supercells of up to 88 atoms, with the crystal pulled and pushed by up to 0.8%.", "The modes and the stiffness are kept as at 0 K, so above 300 K a real crystal's coefficient usually rises further than these do.", "The full quasi-harmonic approximation, which lets the crystal soften as it swells, tends to overshoot in insulators. Here the full approximation takes each frequency as a straight line in the strain. In our test on seven cubic crystals, a fifth to a third of its rise over the first-order value came from that simplification.", "The listed modes are at the volume of 0 K, and their Grüneisen parameters are for pressure from all sides. A single mode's is less sure than a group's, above all at a low frequency.", "Left out are defects, melting and other changes of phase, and any anharmonicity beyond the modes' shift with strain.", "A mean coefficient is over the directions, and at one temperature unless a range is named. The bulk moduli are Reuss's bound. Those at 0 and 300 K are the static lattice's at those temperatures' volumes, so they have only the softening that comes from swelling. The modes are grouped by frequency, and their Grüneisen parameters are weighted by heat capacity. Those, the thermal pressures and any compliances are at the volume of 0 K with zero-point motion, and the mean coefficient is the thermal pressure over three times the modulus there.", "Wavevectors q are in the reciprocal axes of the conventional cell.", "The values leave out spin–orbit coupling.", "The remaining notes are on the crystal's structure and ground state.", "In our tests on compounds of Rh, Ir, Pd, Pt or Au with oxygen or a halogen, the gap in r²SCAN was typically 30 to 50% narrower than HSE06's, which may itself be too wide."], "caution": "Some of these results are doubtful; see the notes after them.", "values": {"mean_linear_expansion_at_300_K_1e-6_per_K": 13.6, "expansion_by_axis_at_300_K_1e-6_per_K": {"a": 14.4, "b": 14.4, "c": 12.0}, "thermal_pressure_by_axis_at_300_K_MPa_per_K": {"a": 4.8, "b": 4.8, "c": 4.8}, "compliances_at_0_K_per_TPa": {"S11 + S12": 4.17, "S13": -1.16, "S33": 4.79}, "mean_linear_expansion_by_temperature_1e-6_per_K": {"100 K": 8.3, "200 K": 12.2, "300 K": 13.6, "400 K": 14.3, "500 K": 14.7, "700 K": 15.0, "1000 K": 15.2, "1300 K": null}, "mean_linear_expansion_from_300_to_1000_K_1e-6_per_K": 14.8, "fully_quasi_harmonic_expansion_at_300_K_1e-6_per_K": 14.8, "mean_gruneisen_parameter_at_300_K": 1.91, "mean_frequency_by_third_of_the_modes_cm-1": {"lowest": 117, "middle": 234, "highest": 496}, "gruneisen_parameter_by_third_of_the_modes": {"lowest": 2.4, "middle": 1.9, "highest": 1.1}, "part_of_mean_expansion_by_third_of_the_modes_1e-6_per_K": {"lowest": 6.8, "middle": 4.9, "highest": 1.9}, "thermal_pressure_at_300_K_MPa_per_K": 4.8, "zero_point_swelling_percent_of_volume": 0.75, "volume_at_300_K_Å3_per_atom": 13.82, "density_at_300_K_g_per_cm3": 6.77, "static_bulk_modulus_GPa": 121, "bulk_modulus_at_0_K_GPa": 118, "bulk_modulus_at_300_K_GPa": 114, "heat_capacity_at_constant_pressure_at_300_K_J_per_K_mol_atoms": 21.3, "specific_heat_at_300_K_J_per_g_K": 0.379, "calculated_wavevectors": [{"at": "q = (0, 0, 3/4)", "percent_of_zone": 25.0, "modes_as_cm-1_and_gruneisen_parameter": [[59, 1.9], [59, 1.9], [82, 6.2], [82, 6.2], [94, 1.6], [99, 2.3], [99, 2.3], [103, 2.2], [114, 2.6], [114, 2.6], [123, 2.1], [126, 2.1], [126, 2.1], [128, 2.1], [129, 4.1], [129, 4.1], [140, 1.6], [140, 1.6], [147, 1.7], [148, 2.0], [153, 2.3], [153, 2.3], [162, 1.7], [163, 2.1], [163, 2.1], [176, 2.04], [176, 2.04], [186, 3.42], [186, 2.23], [186, 2.23], [206, 1.75], [211, 2.75], [223, 2.29], [223, 2.29], [227, 1.93], [232, 1.16], [270, 1.44], [270, 1.44], [283, 1.64], [306, 1.35], [306, 1.35], [312, 1.31], [344, 1.24], [344, 1.24], [359, 1.15], [359, 1.15], [366, 1.1], [366, 1.1], [367, 0.96], [369, 1.25], [383, 1.02], [383, 1.02], [432, 1.02], [437, 0.96], [541, 1.19], [541, 1.19], [548, 1.18], [578, 1.04], [578, 1.04], [603, 1.01], [603, 1.01], [616, 1.0], [618, 0.97], [618, 0.97], [623, 0.95], [631, 0.91]]}, {"at": "q = (0, 1/2, 1/4)", "percent_of_zone": 75.0, "modes_as_cm-1_and_gruneisen_parameter": [[60, 2.2], [60, 2.7], [92, 1.5], [97, 2.0], [101, 2.6], [104, 3.0], [108, 1.9], [109, 3.1], [115, 2.0], [116, 3.0], [117, 2.0], [118, 2.5], [123, 1.6], [125, 2.2], [130, 2.7], [136, 4.0], [136, 1.9], [138, 2.5], [146, 2.7], [149, 2.4], [157, 1.6], [157, 2.0], [163, 2.3], [169, 2.1], [170, 2.39], [176, 2.2], [177, 1.85], [186, 2.88], [188, 2.17], [191, 2.0], [200, 2.7], [203, 2.66], [203, 2.37], [217, 2.69], [224, 1.45], [237, 1.45], [275, 1.43], [289, 1.51], [299, 1.51], [300, 1.47], [314, 1.29], [316, 1.35], [330, 1.22], [337, 1.12], [337, 1.19], [343, 1.33], [363, 1.08], [366, 1.09], [372, 1.02], [379, 1.05], [384, 1.01], [388, 1.08], [426, 1.03], [448, 0.97], [542, 1.18], [545, 1.17], [557, 1.1], [565, 1.12], [579, 1.08], [594, 1.01], [602, 0.99], [613, 0.98], [614, 0.98], [623, 0.93], [627, 0.95], [634, 0.93]]}]}, "measured": ["Measured: volume 13.65 Å³/atom (293 K, diffraction)."], "structure": {"cell": {"a": 9.602, "c": 11.245}, "sites": [["Sr", "18e", 0.3644, 0, 0.25], ["Zn", "6a", 0, 0, 0.25], ["Pt", "6b", 0, 0, 0], ["O", "36f", 0.0202, 0.1727, 0.3861]], "relaxed_in": "r²SCAN", "starting_structure": "a measured one from the Crystallography Open Database"}, "ground_state": {"method": "r²SCAN", "program": "dft", "energy_above_hull_meV_per_atom": 0, "magnetic_order": "none"}, "notes_on_the_results": {"notes": ["As a check, a set that samples the zone more coarsely (one special wavevector, in a supercell of 44 atoms) gives a mean coefficient of 13.6 × 10⁻⁶/K and a mean Grüneisen parameter of 1.91, both at 300 K. Along an axis the two sets' coefficients differ by up to 0.4 × 10⁻⁶/K. Both sets were chosen by the learned potentials PET-OMAD and PET-MAD, which give 15.8 and 13.9 × 10⁻⁶/K for the mean coefficient at 300 K, on structures that the potentials relaxed and DFT didn't.", "By 1300 K its length along an axis has changed by over 1.7%, beyond which this first-order theory isn't trusted. At face value, and if the crystal stays solid, its mean coefficient is 15.3 × 10⁻⁶/K at 1300 K, which isn't counted as a result.", "In the coarser set of wavevectors, the Grüneisen parameters of the groups of modes differ by up to 0.19, and their mean frequencies by up to 4%.", "No mode at these wavevectors has a negative Grüneisen parameter.", "In DFT the crystal has no imaginary mode at the wavevectors that were calculated for these numbers, near the volume that zero-point motion gives it. It is stable throughout the zone in the learned potentials PET-OMAD, PET-MAD and PET-OMat, on structures that the potentials relaxed and DFT didn't.", "A separate calculation of its harmonic spectrum, by frozen waves, found no imaginary mode at its own wavevectors."]}, "run_times": {"this_property": ["The learned potential PET-OMAD, relaxation, and quasi-harmonic phonons in supercells (22-atom unit cell): 3.9 min on 4 vCPUs (AMD EPYC).", "The learned potential PET-MAD, relaxation, and quasi-harmonic phonons in supercells (22-atom unit cell): 5.8 min on 4 vCPUs (AMD EPYC).", "The learned potential PET-OMat, relaxation, and quasi-harmonic phonons in supercells (22-atom unit cell): 3.9 min on 4 vCPUs (AMD EPYC).", "r²SCAN single point, 18 runs (22 atoms, 108 k-points): 10 to 19 s each on 4 vCPUs, summing to 4.1 min.", "r²SCAN single point, 24 runs (44 atoms, 3×3×3 k-mesh): 20 to 31 s each on 16 vCPUs, summing to 9.9 min.", "r²SCAN single point, 92 runs (88 atoms, 18 k-points): 3.2 to 34 min each on 4 vCPUs (Intel Xeon), summing to 19 h.", "Together these used 78 vCPU-hours."]}}